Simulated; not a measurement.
{"formula": "TaNiRuZn", "space_group": "I-4m2", "property": "electric field gradients and quadrupole couplings", "method": {"name": "r²SCAN", "program": "our DFT code", "known_error": "In our tests on 74 crystals, 83 quadrupole couplings of various elements lay typically 10% from the measured ones, and within 25% four times in five, though small ones can be far off."}, "notes": ["The gradients are for atoms at rest. Vzz is the tensor's principal value of largest size. A coupling is the size of eQVzz/h, for the isotope's tabulated quadrupole moment Q (Stone, IAEA, INDC(NDS)-0833, 2021).", "Spin–orbit coupling is left out, which can move the gradients at and beside Ta. In our tests it moved some heavy elements' by next to nothing, and Bi's in Bi₂Se₃ by over half.", "The gradient at Ni is less sure than the known error says. In our repeats of gradients over 0.3 × 10²¹ V/m² that passed our other checks, our DFT code's and VASP's sizes differed by over a quarter at 17 of 48 sites of Ni and 12 of 44 of Ir, against 4% of all others."], "caution": "Some of these results are doubtful; see the notes after them.", "values": {"sites": {"Ta": {"Vzz_1e21_V_per_m2": -1.83, "asymmetry": 0.0, "isotope": "181Ta", "quadrupole_coupling_size_MHz": 140, "highest_NQR_line_MHz": 30.1}, "Ni": {"Vzz_1e21_V_per_m2": -0.24, "asymmetry": 0.0, "isotope": "61Ni", "quadrupole_coupling_size_MHz": 0.951, "highest_NQR_line_MHz": 0.475}, "Ru": {"Vzz_1e21_V_per_m2": 1.57, "asymmetry": 0.0, "isotope": "101Ru", "quadrupole_coupling_size_MHz": 17.5, "highest_NQR_line_MHz": 5.24}, "Zn": {"Vzz_1e21_V_per_m2": 0.12, "asymmetry": 0.0, "Vzz_axis": "along c", "isotope": "67Zn", "quadrupole_coupling_size_MHz": 0.364, "highest_NQR_line_MHz": 0.109}}}, "structure": {"cell": {"a": 4.021, "c": 6.802}, "sites": [["Ta", "2a", 0, 0, 0], ["Ni", "2c", 0, 0.5, 0.25], ["Ru", "2d", 0, 0.5, 0.75], ["Zn", "2b", 0, 0, 0.5]], "relaxed_in": "r²SCAN", "starting_structure": "a calculated one from the Alexandria database"}, "ground_state": {"method": "r²SCAN", "program": "our DFT code", "energy_above_hull_meV_per_atom": 56, "magnetic_order": "none"}, "notes_on_the_results": {"notes": ["At Ta, Ni and Ru, a coarser mesh of k-points may change the gradient by up to a quarter, or by 0.04 × 10²¹ V/m² where it is small."]}, "run_times": {"this_property": ["Our DFT code, r²SCAN single point with electric field gradients (4 atoms, 19,200 k-points): 51 s on 16 vCPUs (Intel Xeon).", "Our DFT code, r²SCAN single point with electric field gradients (4 atoms, 20×20×20 k-mesh): 86 s on 4 vCPUs (Intel Xeon).", "Together these used 19 vCPU-minutes."]}}